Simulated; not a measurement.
{"formula": "SeO2", "space_group": "Cc", "property": "second-order optical susceptibility", "method": {"name": "r²SCAN perturbation theory to third order, for the electrons at low frequency with the ions held, on the structure from r²SCAN+rVV10", "program": "The DFT code, with our own scripts for the figures over directions", "known_error": "In our tests on 17 crystals with gaps over 1.5 eV in r²SCAN, a main entry was typically 15% from the one measured with infrared light and at worst 3 times it, in NaNO₂, and small entries were far rougher."}, "notes": ["The response has local fields but no excitons, and keeps r²SCAN's own gap, which is about 3.5 eV on its k-mesh, though a mesh can miss the band edges.", "d is half of χ⁽²⁾, in Voigt's notation with x along a, y along b and z normal to both. Symmetry, and Kleinman's at low frequency, gives the entries that aren't listed, and all change sign in the inverted crystal.", "A powder's d is Kurtz and Perry's root mean square over orientations, which ignores phase matching. The largest d is a size, without its sign.", "Miller's ratio is the powder's d over the cube of the mean linear susceptibility.", "The remaining notes are on the crystal's structure and ground state.", "The gap in r²SCAN+rVV10 is typically 20 to 30% too narrow, by our tests."], "caution": "The crystal's structure or ground state is in some doubt; see the notes after the results.", "structure": {"cell": {"a": 7.86, "b": 13.473, "c": 4.002, "beta": 118.87}, "sites": [["Se", "4a", 0, 0.143, 0], ["Se", "4a", 0.0481, 0.3786, 0.2075], ["O", "4a", -0.0029, 0.255, 0.2801], ["O", "4a", 0.2513, 0.346, 0.1241], ["O", "4a", 0.3918, 0.0973, 0.2674], ["O", "4a", 0.4857, 0.4327, 0.7954]], "relaxed_in": "r²SCAN+rVV10", "starting_structure": "a calculated one from the Alexandria database"}, "values": {"powder_d_pm_per_V": 4.53, "largest_d_with_pump_and_harmonic_polarised_alike_pm_per_V": 10.9, "light_polarised_for_that_d": "at θ = 73° from z and φ = 0° from x", "d_pm_per_V": {"d11": 9.42, "d31": 3.14, "d33": -1.03, "d12": -0.84, "d13": 0.83, "d32": -0.71}, "refractive_indices_for_light_polarised": {"at θ = 41° from z and φ = 180° from x": 1.747, "along b": 1.914, "at θ = 49° from z and φ = 0° from x": 1.951}, "miller_ratio_pm_per_V": 0.287}, "measured": ["Measured on SeO2 (P42/mbc): refractive index 1.76 (at 589 nm, in the basal plane)."], "ground_state": {"method": "r²SCAN+rVV10", "program": "dft", "energy_above_hull_meV_per_atom": 59, "magnetic_order": "none"}, "notes_on_the_results": {"notes": ["The remaining notes are on the crystal's structure and ground state.", "In a separate calculation of its elastic constants at 0 K, a strain lowered the structure's energy, so it came out mechanically unstable. These values are for it undistorted.", "The crystal lies 59 meV per atom above another structure of this formula, a measured one (COD 9008418) in space group P4_2/mbc."]}, "run_times": {"this_property": ["r²SCAN DFPT Raman tensors and χ⁽²⁾ with their ground state (12 atoms, 16 k-points, 112-point k-mesh for the density and further k-points of its own for the field's response): 78 s on 16 vCPUs (Intel Xeon)."]}}